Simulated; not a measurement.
{"formula": "LaPd2Au", "space_group": "R-3m", "property": "orbital make-up of the electronic states", "method": {"name": "r²SCAN, with Löwdin's projections of the states", "program": "our DFT code", "known_error": "In our tests on 61 crystals, our DFT code and VASP agreed within 0.05 eV on a centre and 1 point on a share nine times in ten, but another choice of orbitals often changes a share by 10 to 60% of itself, and typically moves a centre by 0.1 eV, or by 0.3 for an early metal's d and 0.7 for a metal's p."}, "notes": ["Our DFT code projects the states on free atoms' orbitals, made orthogonal by Löwdin's method, and our own script averages over energy, so counts and shares are approximate.", "A shell's centre is the mean energy of the middle 80% of its filled states, over all its element's atoms, and its marks are the means around their 10% and 90% points. Its count includes its share of the bonds, so a formally empty shell has one too.", "Energies are from the Fermi level, and states are counted down to −12 eV, or −17 for La 5d. A shell may have gaps between its marks, so its centre is a mean and needn't be a level. Weight in a distant band can pull a mark far out, and the centre too.", "Densities of states are of both spins, and are converged to about 5%, except beside narrow peaks and in dips. Those at the Fermi level are averaged over about 0.1 eV, so beside a steep edge they take in its tail.", "The rest of the states lies in shells that aren't named, such as most elements' outer s, or in no orbital, as between the atoms. Most metals' empty p shells aren't projected on, so their neighbours' counts and shares take in part of that weight.", "The d shell of La is wide enough to take in part of the neighbours' states, so its weight in the filled states and at the Fermi level can be too high.", "The f shell of La is empty in the free atom, so its count is mixed in from other states, and its weight in the filled states and at the Fermi level depends much on the projection.", "These states are calculated without spin–orbit coupling, which would split Au 5d."], "structure": {"cell": {"a": 4.633, "c": 13.729}, "sites": [["La", "3a", 0, 0, 0], ["Pd", "6c", 0, 0, 0.2099], ["Au", "3b", 0, 0, 0.5]], "relaxed_in": "r²SCAN", "starting_structure": "a calculated one from the Alexandria database"}, "values": {"filled_shells": {"La 5d": {"electrons_per_atom": 1.9, "centre_eV": -2.81, "lower_mark_eV": -5.4, "upper_mark_eV": -0.3}, "La 4f": {"electrons_per_atom": 0.2, "centre_eV": -2.51, "lower_mark_eV": -4.7, "upper_mark_eV": -0.6}, "Pd 4d": {"electrons_per_atom": 9.3, "centre_eV": -2.87, "lower_mark_eV": -4.9, "upper_mark_eV": -1.6}, "Au 5d": {"electrons_per_atom": 9.6, "centre_eV": -4.47, "lower_mark_eV": -5.5, "upper_mark_eV": -2.2}}, "states_at_the_fermi_level_per_eV_per_atom": 0.39, "mean_states_per_eV_per_atom_in_ranges_from_the_fermi_level": {"−1.5 to 0 eV": 0.51, "−0.3 to 0 eV": 0.4, "0 to 0.3 eV": 0.4, "0 to 1.5 eV": 0.58}, "shares_at_the_fermi_level_percent": {"La 5d": 40, "Pd 4d": 16, "Au 5d": 6, "La 4f": 3, "the rest": 35}, "states_at_the_fermi_level_per_eV_per_atom_of_its_element": {"La 5d": 0.62, "La 4f": 0.042, "Pd 4d": 0.12, "Au 5d": 0.094}}, "ground_state": {"method": "r²SCAN", "program": "our DFT code", "energy_above_hull_meV_per_atom": 86, "magnetic_order": "none"}, "notes_on_the_results": {"notes": ["Within 1.5 eV of the Fermi level the density of states, per eV and atom and averaged over about 0.1 eV, is highest (1.03) at +1.20 eV. Within 1.5 eV of the Fermi level it is lowest (0.38) at −0.75 eV.", "The remaining notes are on the crystal's structure and ground state.", "Another structure of this formula, one from Alexandria in space group Pmma, lies 63 meV per atom below the crystal."]}, "run_times": {"this_property": ["Our DFT code, r²SCAN single point with density of states (4 atoms, 9×9×9 k-mesh, 17×17×17 k-mesh for the density of states): 50 s on 4 vCPUs (Intel Xeon)."]}}